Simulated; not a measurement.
{"formula": "CsUO3Br", "space_group": "P2_1/m", "property": "Bader charges", "method": {"name": "r²SCAN+rVV10, with Bader's analysis of the density", "program": "our DFT code", "known_error": "In our tests on over 100 crystals, our DFT code's and VASP's mean charges of an element differed by 0.01 e in the median, and by about 0.3 e at most, in perchlorates, where our DFT code's match a calculation with all the electrons."}, "notes": ["Sites are numbered by element in the order of the structure's list, and are given only where an element's atoms differ by 0.05 e or more.", "A Bader charge is not an oxidation state: in a salt it's usually smaller, and in an alloy it also counts how the atoms share the space.", "Our own script averages the atoms' charges, and gives any maximum of the density on a bond between two like atoms of a non-metal or metalloid to those atoms.", "The values leave out spin–orbit coupling.", "The remaining notes are on the crystal's structure and ground state.", "Where empty 5f levels set the gap, that in r²SCAN+rVV10 can be far narrower than a hybrid functional's, and we haven't tested it against measurement.", "With spin–orbit coupling a gap in r²SCAN+rVV10 is usually too narrow, so it needn't be nearer the real one than the gap without."], "values": {"mean_charges_e": {"Cs": 0.89, "U": 2.95, "O": -1.05, "Br": -0.68}, "charges_of_unlike_sites_e": {"O1": -1.02, "O2": -1.15, "O3": -0.99}, "mean_basin_volumes_Å3": {"Cs": 35.8, "U": 15.3, "O": 16.2, "Br": 38.9}}, "structure": {"cell": {"a": 7.74, "b": 4.164, "c": 9.019, "beta": 104.52}, "sites": [["Cs", "2e", 0.1364, 0.25, 0.2365], ["U", "2e", 0.3897, 0.25, 0.8343], ["O", "2e", 0.1766, 0.25, 0.8875], ["O", "2e", 0.5502, 0.25, 0.0815], ["O", "2e", 0.5917, 0.25, 0.7677], ["Br", "2e", 0.7671, 0.25, 0.4187]], "relaxed_in": "r²SCAN+rVV10", "starting_structure": "a calculated one, made by putting other elements into a structure from the Materials Project or the Crystallography Open Database and relaxing it with the learned potential PET-OMat"}, "ground_state": {"method": "r²SCAN+rVV10", "program": "our DFT code", "energy_above_hull_meV_per_atom": 0, "magnetic_order": "none"}, "run_times": {"this_property": ["Our DFT code, r²SCAN+rVV10 single point with Bader charges (12 atoms, 144 k-points): 32 s on 16 vCPUs (Intel Xeon)."]}}